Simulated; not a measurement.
{"formula": "Mo2RhIr5", "space_group": "Amm2", "property": "electric field gradients and quadrupole couplings", "method": {"name": "r²SCAN", "program": "dft", "known_error": "These runs use's own PAW data, which differ from the ground state's."}, "notes": ["The gradients are for atoms at rest. Vzz is the tensor's principal value of largest size. A coupling is the size of eQVzz/h, for the isotope's tabulated quadrupole moment Q (Stone, IAEA, INDC(NDS)-0833, 2021). A site's number counts its element's sites in the structure's order.", "Spin–orbit coupling is left out, which can move the gradients at and beside Ir. In our tests it moved some heavy elements' by next to nothing, and Bi's in Bi₂Se₃ by over half."], "caution": "Some of these results are doubtful; see the notes after them.", "structure": {"cell": {"a": 4.381, "b": 5.498, "c": 9.511}, "sites": [["Mo", "2a", 0, 0, 0], ["Mo", "2b", 0.5, 0, 0.3325], ["Rh", "2a", 0, 0, 0.4989], ["Ir", "2b", 0.5, 0, 0.8315], ["Ir", "4d", 0, 0.2488, 0.7493], ["Ir", "4e", 0.5, 0.2487, 0.5819]], "relaxed_in": "r²SCAN", "starting_structure": "a calculated one from the Open Quantum Materials Database"}, "values": {"sites": {"Mo1": {"Vzz_1e21_V_per_m2": -3.03, "asymmetry": 0.59, "isotope": "95Mo", "quadrupole_coupling_size_MHz": 1.61, "highest_NQR_line_MHz": 0.457}, "Mo2": {"Vzz_1e21_V_per_m2": -1.36, "asymmetry": 0.55, "isotope": "95Mo", "quadrupole_coupling_size_MHz": 0.723, "highest_NQR_line_MHz": 0.206}, "Rh": {"Vzz_1e21_V_per_m2": -1.22, "asymmetry": 0.01}, "Ir1": {"Vzz_1e21_V_per_m2": -3.89, "asymmetry": 0.11, "Vzz_axis": "along a", "isotope": "191Ir", "quadrupole_coupling_size_MHz": 76.7, "highest_NQR_line_MHz": 38.4}, "Ir2": {"Vzz_1e21_V_per_m2": -5.04, "asymmetry": 0.65, "Vzz_axis": "along a", "isotope": "191Ir", "quadrupole_coupling_size_MHz": 99.4, "highest_NQR_line_MHz": 53.1}, "Ir3": {"Vzz_1e21_V_per_m2": -2.61, "asymmetry": 0.51, "Vzz_axis": "along a", "isotope": "191Ir", "quadrupole_coupling_size_MHz": 51.4, "highest_NQR_line_MHz": 26.8}}}, "ground_state": {"method": "r²SCAN", "program": "dft", "energy_above_hull_meV_per_atom": 0, "magnetic_order": "none"}, "notes_on_the_results": {"notes": ["By Löwdin's projections in the DFT code, Ir1's d orbitals hold 7.84 electrons, and dxy + dx²−y² − (dxz + dyz)/2 − dz² is +0.03, with z along the axis of Vzz; Ir2's d orbitals hold 7.85 electrons, and dxy + dx²−y² − (dxz + dyz)/2 − dz² is +0.04, with z along the axis of Vzz; Ir3's d orbitals hold 7.85 electrons, and dxy + dx²−y² − (dxz + dyz)/2 − dz² is +0.01, with z along the axis of Vzz. These counts move charge from anions to cations, so they compare only between sites with like neighbours, and to about 0.03 electron. A positive imbalance makes Vzz more positive, but uneven p orbitals, which aren't counted, often outweigh it.", "The gradient at Ir1, Ir2 and Ir3 is less sure than the known error says.", "At Mo1, Mo2 and Rh, a coarser mesh of k-points may change the gradient by up to a quarter, or by 0.04 × 10²¹ V/m² where it is small."]}, "run_times": {"this_property": ["r²SCAN single point with electric field gradients (8 atoms, 3,744 k-points): 2.0 min on 4 vCPUs (Intel Xeon).", "r²SCAN single point with electric field gradients on a coarser k-mesh as a check (8 atoms, 1,728 k-points): 3.5 min on 4 vCPUs (Intel Xeon).", "r²SCAN single point (8 atoms, 768 k-points): 52 s on 4 vCPUs (AMD EPYC).", "Together these used 26 vCPU-minutes."]}}